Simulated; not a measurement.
{"formula": "SrMg(SO4)2", "space_group": "R-3", "property": "spin–orbit splittings at the band edges", "method": {"name": "r²SCAN with spin–orbit coupling", "program": "dft", "known_error": "In our tests on 11 semiconductors with no atom heavier than tellurium, r²SCAN's split-off energies were typically 5% under the measured ones (in Carrier and Wei, arXiv:cond-mat/0403409), while its gaps are usually too narrow, and its spin splittings have had only one test against measurement (Sakano et al., arXiv:1205.3005)."}, "notes": ["The bands, and so the gap, were made self-consistent with spin–orbit coupling, with no atom moved.", "The crystal has an inversion, which with time reversal keeps every level twofold, so no band's spins are split.", "Coordinates of k are in the reciprocal axes of the conventional cell.", "The remaining notes are on the crystal's structure and ground state.", "The gap in r²SCAN is typically 20 to 30% too narrow, by our tests."], "values": {"r²SCAN_gap_without_the_coupling_eV": 7.07, "r²SCAN_gap_with_the_coupling_eV": 7.06, "valence_top_at": "zone-boundary point k = (0, 0, 1.5)", "conduction_bottom_at": "Γ", "valence_spin_splitting_meV": 0, "valence_spin_splitting_coefficient_α_eV_Å": 0, "conduction_spin_splitting_meV": 0, "conduction_spin_splitting_coefficient_α_eV_Å": 0}, "structure": {"cell": {"a": 4.794, "c": 21.244}, "sites": [["Sr", "3a", 0, 0, 0], ["Mg", "3b", 0, 0, 0.5], ["S", "6c", 0, 0, 0.2467], ["O", "6c", 0, 0, 0.3166], ["O", "18f", 0.0113, 0.2988, 0.2255]], "relaxed_in": "r²SCAN", "starting_structure": "a calculated one from the Alexandria database"}, "ground_state": {"method": "r²SCAN", "program": "dft", "energy_above_hull_meV_per_atom": 20, "magnetic_order": "none"}, "notes_on_the_results": {"notes": ["Without the coupling, neither edge is a threefold level that lies clear of the other bands, so no split-off energy is given."]}, "run_times": {"this_property": ["r²SCAN+SOC single point with band energies (12 atoms, 81 k-points, with a search for the band edges over many further k-points): 16 s on 16 vCPUs (AMD EPYC)."]}}